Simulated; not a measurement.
{"formula": "Sr6N2Te3", "space_group": "I4/mmm", "property": "phonon spectrum", "method": {"name": "harmonic phonons by finite displacements in r²SCAN+rVV10", "program": "The DFT code for the forces and phonopy 4.13 for the interpolation, with our own scripts for the force constants and sums", "known_error": "In our tests of r²SCAN on insulators without moments, the highest optical frequency at Γ, without any longitudinal shift, was typically 1.3% from the measured one (91 crystals) and the entropy at 298 K 1.2% (62), with nine in ten within about 6 and 4%, but one soft polar mode was 30% too low."}, "notes": ["The force constants are from frozen waves at 10 distinct wavevectors, on a superlattice that is at least 14 Å across.", "The LO–TO splitting is from Born charges and ε∞ found by perturbation theory with r²SCAN.", "The optical frequencies at Γ are without the shift of the longitudinal modes.", "The sums over the modes are given whether or not the crystal survives to each temperature, and leave out anharmonicity and thermal expansion.", "An instability between the calculated wavevectors could be missed, as could a weak one to a uniform strain.", "The Debye temperature is that of a Debye spectrum with the same mean frequency, and can lie far from the usual one, which rests on the sound waves.", "The dispersion's lines are in the reciprocal axes of the conventional cell, and run from Γ up to the wave that doubles the primitive cell. At ζ = 0 the longitudinal modes have their shift for that direction.", "Wavevectors q are in the reciprocal axes of the conventional cell.", "The values leave out spin–orbit coupling.", "The remaining notes are on the crystal's structure and ground state.", "Without spin–orbit coupling, a narrow gap in r²SCAN+rVV10 of a compound of Sb, Te, Hg or Tl can be too wide as well as too narrow."], "caution": "The crystal's structure or ground state is in some doubt; see the notes after the results.", "values": {"has_imaginary_modes": false, "highest_frequency_cm-1": 475, "optical_frequencies_at_gamma_cm-1": [38, 38, 62, 62, 82, 83, 83, 85, 85, 85, 90, 90, 94, 95, 101, 105, 105, 120, 153, 153, 154, 154, 168, 180, 269, 269, 270, 270, 436, 470], "highest_longitudinal_frequency_at_gamma_cm-1": 473, "frequencies_at_zone_boundary_cm-1": {"q = (0, 0, 1)": [19, 19, 29, 29, 49, 50, 65, 65, 82, 82, 85, 86, 86, 88, 88, 94, 97, 105, 105, 121, 127, 152, 152, 154, 154, 175, 177, 269, 269, 270, 270, 467, 475], "q = (1/2, 0, 1/2)": [52, 55, 66, 67, 71, 71, 73, 73, 76, 83, 84, 88, 91, 95, 109, 117, 126, 128, 129, 130, 131, 131, 134, 143, 144, 172, 173, 284, 285, 402, 414, 424, 426], "q = (1/2, 1/2, 0)": [53, 58, 59, 67, 75, 76, 77, 79, 81, 82, 82, 83, 86, 87, 89, 92, 101, 108, 110, 121, 122, 126, 129, 163, 169, 202, 208, 396, 397, 399, 399, 412, 416]}, "dispersion_cm-1": {"(ζ, 0, 0)": {"ζ = 0": [0, 0, 0, 38, 38, 62, 63, 82, 83, 83, 85, 85, 90, 90, 95, 95, 96, 101, 105, 112, 120, 153, 153, 154, 158, 168, 180, 269, 270, 270, 376, 436, 470], "ζ = 1/2": [52, 55, 66, 67, 71, 72, 73, 73, 76, 83, 83, 88, 91, 95, 109, 117, 126, 128, 129, 130, 130, 134, 134, 142, 145, 172, 173, 284, 285, 401, 415, 422, 428], "ζ = 1": [19, 19, 29, 29, 49, 50, 65, 65, 82, 82, 85, 86, 86, 88, 88, 94, 97, 105, 105, 121, 127, 152, 152, 154, 154, 175, 177, 269, 269, 270, 270, 467, 475]}, "(ζ, ζ, 0)": {"ζ = 0": [0, 0, 0, 38, 38, 62, 63, 82, 83, 83, 85, 85, 90, 90, 95, 95, 96, 101, 105, 112, 120, 153, 153, 154, 158, 168, 180, 269, 270, 270, 376, 436, 470], "ζ = 1/4": [36, 45, 54, 58, 70, 75, 77, 79, 80, 82, 85, 87, 93, 94, 97, 103, 107, 111, 113, 126, 128, 137, 139, 152, 154, 177, 180, 340, 342, 351, 378, 429, 439], "ζ = 1/2": [53, 58, 59, 67, 75, 76, 77, 79, 81, 82, 82, 83, 86, 87, 89, 92, 101, 108, 110, 121, 122, 126, 129, 163, 169, 202, 208, 396, 397, 399, 399, 412, 416]}, "(0, 0, ζ)": {"ζ = 0": [0, 0, 0, 38, 38, 62, 62, 82, 83, 83, 85, 85, 85, 90, 90, 95, 101, 101, 105, 105, 138, 153, 153, 154, 154, 168, 182, 269, 269, 270, 270, 470, 473], "ζ = 1/2": [12, 12, 25, 34, 34, 64, 64, 71, 83, 83, 85, 86, 86, 89, 89, 95, 98, 105, 105, 112, 134, 153, 153, 154, 154, 171, 180, 269, 269, 270, 270, 468, 474], "ζ = 1": [19, 19, 29, 29, 49, 50, 65, 65, 82, 82, 85, 86, 86, 88, 88, 94, 97, 105, 105, 121, 127, 152, 152, 154, 154, 175, 177, 269, 269, 270, 270, 467, 475]}}, "density_of_states": {"bin_width_cm-1": 25, "percent_of_modes": [0, 4, 13, 28, 14, 11, 8, 3, 0, 0, 0, 2, 2, 1, 2, 3, 3, 4, 1]}, "mean_frequency_cm-1": 152, "mean_frequency_by_element_cm-1": {"Sr": 114, "N": 364, "Te": 85}, "debye_temperature_of_the_mean_frequency_K": 291, "widest_gap_cm-1": 61, "branch_groups": [{"branches": 27, "range_cm-1": [0, 208], "kinetic_energy_percent": {"Sr": 66, "Te": 33}}, {"branches": 6, "range_cm-1": [269, 475], "kinetic_energy_percent": {"N": 95}}], "zero_point_energy_meV_per_atom": 28.2, "vibrational_free_energy_meV_per_atom": {"50 K": 27, "100 K": 21, "200 K": -3, "298 K": -39, "600 K": -191, "1000 K": -451}, "vibrational_entropy_J_per_K_mol_atoms": {"50 K": 6.2, "100 K": 16.3, "200 K": 30.1, "298 K": 39.2, "600 K": 56.0, "1000 K": 68.6}, "isochoric_heat_capacity_J_per_K_mol_atoms": {"50 K": 10.9, "100 K": 17.6, "200 K": 22.0, "298 K": 23.4, "600 K": 24.5, "1000 K": 24.8}, "isochoric_specific_heat_at_298_K_J_per_g_K": 0.275, "mean_on_site_force_constant_N_per_m": {"Sr": 81, "N": 114, "Te": 59}, "rms_displacement_along_one_axis_at_298_K_Å": {"Sr": 0.111, "N": 0.098, "Te": 0.107}, "rms_displacement_along_one_axis_at_0_K_Å": {"Sr": 0.045, "N": 0.061, "Te": 0.042}, "rms_displacement_by_axis_at_298_K_Å": {"Sr": {"c": 0.115, "perpendicular to c": 0.11}, "N": {"c": 0.102, "perpendicular to c": 0.096}, "Te": {"c": 0.099, "perpendicular to c": 0.111}}}, "structure": {"cell": {"a": 5.017, "c": 26.652}, "sites": [["Sr", "4e", 0, 0, 0.3079], ["Sr", "8g", 0, 0.5, 0.0852], ["N", "4e", 0, 0, 0.3957], ["Te", "2a", 0, 0, 0], ["Te", "4e", 0, 0, 0.179]], "relaxed_in": "r²SCAN+rVV10", "starting_structure": "a calculated one from the Alexandria database"}, "ground_state": {"method": "r²SCAN+rVV10", "program": "dft", "energy_above_hull_meV_per_atom": 70, "magnetic_order": "none"}, "notes_on_the_results": {"notes": ["The zone's boundary is listed only where a wave doubles the cell. The softest mode there has 56% of its kinetic energy on Sr and 41% on Te, and moves the atoms mostly perpendicular to c.", "The remaining notes are on the crystal's structure and ground state.", "The crystal lies 70 meV per atom above another structure of this formula, one built by analogy with a form of Ca₆N₂Te₃, in space group R-3c."]}, "run_times": {"this_property": ["r²SCAN+rVV10 single point (11 atoms, 256 k-points): 44 s on 4 vCPUs (Intel Xeon).", "r²SCAN+rVV10 single point, 68 runs: from 16 s (11 atoms, 256 k-points) to 4.3 min (44 atoms, 64 k-points) on 16 vCPUs, summing to 2.3 h.", "r²SCAN DFPT permittivity and Born charges with their ground state (11 atoms, 72 k-points, further k-points of its own for the field's response): 33 s on 16 vCPUs (AMD EPYC).", "phonopy, phonon spectrum and thermal properties from given force constants (11 atoms): 6 s on 4 vCPUs (Intel Xeon).", "phonopy, phonon density of states from given force constants (11 atoms): 3 s on 4 vCPUs (Intel Xeon).", "phonopy, phonon dispersion from given force constants (11 atoms): 1 s on 4 vCPUs (Intel Xeon).", "Together these used 37 vCPU-hours."]}}